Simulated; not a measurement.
{"material": "amorphous Ta₂Ti₂O₉ on monolayer MoS₂", "family": "amorphous insulators on monolayer channels", "design": {"channel": "MoS2", "host": "Ta", "guest": "Ti", "share": 0.5, "nitrogen": 0}, "what": "one periodic stack of amorphous Ta₂Ti₂O₉ and monolayer MoS₂, with two interfaces", "formula": "Mo12Ta18Ti18H8O85S24", "method": "A stack is periodic, with one perfect trigonal prismatic sheet of 12 formula units between the two faces of a film of the insulator. The film was melted and quenched alone by the learned potential PET-MAD, with every mass set to 25 u, and four hydrogens on each face, which extra anions balance (two H₂O in an oxide). Restraints kept it within 21 Å, the anions apart, and each hydrogen on an anion near its face. That potential, with D3's dispersion, laid the sheet on the film and set the stack's height. Then r²SCAN+rVV10 relaxed its atoms for up to about eight steps at Γ, and r²SCAN at one other k-point lined up the sheet and the film's middle by the potentials at their atoms. The insulator's edges are medians over 6 cells of the glass alone, which PET-MAD quenched and r²SCAN relaxed. They are from PBE0 with 1/ε∞ of exact exchange, in one snapshot of PET-MAD's zero-point and 300 K vibrations. The sheet is cut from the 2H crystal, as r²SCAN+rVV10 relaxes that. Its edges are the free sheet's in HSE06, each moved as spin–orbit coupling moves r²SCAN's. The code is our DFT code, but for the crystal, the spin–orbit shifts and the glass's ε∞, which are VASP's.", "check_against_measurements": {"summary": "This method failed its check, against 20 barriers for holes by photoemission on MoS₂ and WS₂ of one or more layers. A change of insulator was 1.31 eV off (root mean square), where 0.5 was allowed and predicting no change gives 1.28. The values were 1.0 eV off, and the worst, one each of TiO₂ and ZnO, 2.5 eV. Three changes of channel on silica were 0.95 eV off, against 0.57. Six conduction edges by internal photoemission were from 0.4 eV too low to 1.4 eV too high. These figures are from before hydrogen was tethered to the anions in the melt. The channel's gap, which the barrier for electrons subtracts, is unchecked, as are the density, the permittivity and the bonds.", "properties": {}}, "caveats": ["The barriers rest on the dipoles of the film's faces, which the potential and the assumed amount of hydrogen set, and the standard errors leave that out. The potential feels no long-range field, and nothing keeps a film unpolarised. So a stack's barriers are for the film's middle, between faces whose own can differ by 2 eV. An insulator that is grown on a sheet may meet it quite differently, and its screening of the sheet's gap isn't included.", "A stack has a gap if r²SCAN gives it over 0.3 eV at its one k-point. The others are averaged in, and the mean is unsound if they are the majority.", "By our own rule, a cell is partly crystallised if its cations' strongest Bragg peak is over half a perfect crystal's. Glassy ones have 0.15 to 0.4 of it, and some lie between.", "The hybrid's gaps of these glasses can miss those of real films by about 2 eV either way. Silica's is 9.9 eV against a measured 8.9 (Afanas'ev and Stesmans, 2000).", "The quick quench leaves defects in some films, such as molecules of water, or silicon with under four anions."], "against_photoemission": "This very pair wasn't compared. In the check's TiO₂ on monolayer MoS₂, the barrier for holes is within 0.1 eV of one group's measured value. In the check's TiO₂ on multilayer MoS₂, the barrier for holes is 2.49 eV above one group's measured value. Those two groups' measurements conflict by about 2.5 eV, once the calculated change with thickness is allowed for. This design may miss by another amount.", "this_stack": {"electron_barrier_ev": 0.974, "hole_barrier_ev": 2.088, "r2scan_gap_at_one_k_point_ev": 2.128}, "mean_of_all_stacks": {"electron_barrier_ev": 0.649, "hole_barrier_ev": 2.414, "percent_with_a_gap": 100.0}, "partly_crystallised": false, "strongest_bragg_peak_of_the_cations": 0.22, "closest_pair_across_without_hydrogen": {"atoms": "S–O", "angstrom": 2.98}, "hydrogens_on_no_anion": 0, "oxygens_with_two_or_more_hydrogens": 1, "quench_ps": 13.8, "structure_from_learned_potential": {"lattice_angstrom": [[11.0, 0.0, 0.0], [-5.5, 9.526, 0.0], [0.0, 0.0, 26.124]], "sites_fractional": [["Mo", 0.1775, 0.6892, 0.0503], ["S", 0.8459, 0.3584, 0.9911], ["S", 0.8434, 0.3567, 0.11], ["Mo", 0.3435, 0.023, 0.0497], ["S", 0.0119, 0.6902, 0.9911], ["S", 0.0113, 0.6906, 0.11], ["Mo", 0.1769, 0.1897, 0.0504], ["S", 0.844, 0.8564, 0.9907], ["S", 0.8437, 0.8572, 0.1096], ["Mo", 0.3425, 0.522, 0.0504], ["S", 0.0111, 0.191, 0.9908], ["S", 0.0101, 0.1897, 0.1098], ["Mo", 0.5094, 0.856, 0.0493], ["S", 0.1769, 0.5227, 0.9909], ["S", 0.1771, 0.5234, 0.1102], ["Mo", 0.5086, 0.3559, 0.05], ["S", 0.1767, 0.0235, 0.9905], ["S", 0.1776, 0.0235, 0.1098], ["Mo", 0.6765, 0.6901, 0.0502], ["S", 0.3423, 0.356, 0.9908], ["S", 0.3431, 0.3561, 0.1099], ["Mo", 0.8441, 0.0237, 0.0498], ["S", 0.5092, 0.6882, 0.9906], ["S", 0.5097, 0.6902, 0.1095], ["Mo", 0.6771, 0.1915, 0.0495], ["S", 0.3425, 0.8556, 0.9901], ["S", 0.3441, 0.8563, 0.1091], ["Mo", 0.8445, 0.5236, 0.0507], ["S", 0.5099, 0.1905, 0.9901], ["S", 0.5103, 0.191, 0.1089], ["Mo", 0.0111, 0.8568, 0.0503], ["S", 0.6763, 0.5227, 0.9917], ["S", 0.6758, 0.5235, 0.1095], ["Mo", 0.0111, 0.3571, 0.0507], ["S", 0.6772, 0.024, 0.99], ["S", 0.6766, 0.0248, 0.1081], ["Ti", 0.3324, 0.8515, 0.7063], ["Ta", 0.4557, 0.6789, 0.5705], ["O", 0.0808, 0.5874, 0.8535], ["O", 0.192, 0.8507, 0.5307], ["Ti", 0.2865, 0.0249, 0.491], ["O", 0.7161, 0.1889, 0.7717], ["Ti", 0.0473, 0.9916, 0.4284], ["O", 0.9329, 0.0088, 0.6162], ["O", 0.009, 0.5245, 0.6164], ["O", 0.7796, 0.0074, 0.5241], ["O", 0.8501, 0.2982, 0.6926], ["O", 0.9746, 0.8436, 0.7162], ["O", 0.4334, 0.3817, 0.2743], ["O", 0.7322, 0.4788, 0.2264], ["O", 0.4756, 0.8128, 0.7201], ["O", 0.9352, 0.4452, 0.7811], ["O", 0.622, 0.9042, 0.4292], ["O", 0.358, 0.541, 0.4215], ["O", 0.193, 0.3876, 0.6373], ["Ta", 0.2906, 0.2563, 0.3165], ["O", 0.1289, 0.5178, 0.7135], ["O", 0.6361, 0.6711, 0.2639], ["Ta", 0.8913, 0.5407, 0.8426], ["O", 0.0836, 0.8081, 0.618], ["O", 0.7412, 0.4976, 0.7873], ["O", 0.3874, 0.3322, 0.3774], ["O", 0.1943, 0.5657, 0.3335], ["Ta", 0.732, 0.8606, 0.4704], ["Ta", 0.1324, 0.5441, 0.7856], ["O", 0.6631, 0.6773, 0.7206], ["Ta", 0.0373, 0.4034, 0.6574], ["O", 0.9726, 0.7225, 0.7984], ["O", 0.8266, 0.7295, 0.627], ["O", 0.2198, 0.7478, 0.766], ["O", 0.2373, 0.0808, 0.2849], ["O", 0.3865, 0.0044, 0.654], ["O", 0.1252, 0.0879, 0.3665], ["O", 0.9365, 0.6108, 0.4279], ["Ta", 0.5396, 0.9565, 0.3716], ["O", 0.7553, 0.9717, 0.7051], ["Ta", 0.8826, 0.5974, 0.6049], ["O", 0.9357, 0.8337, 0.371], ["O", 0.0488, 0.4257, 0.4023], ["Ta", 0.8032, 0.6492, 0.4021], ["O", 0.1705, 0.639, 0.4691], ["Ta", 0.3735, 0.1715, 0.6918], ["O", 0.6312, 0.3245, 0.3018], ["O", 0.9474, 0.2351, 0.6074], ["Ta", 0.2402, 0.6073, 0.4066], ["O", 0.3614, 0.8002, 0.3934], ["O", 0.6127, 0.2911, 0.5154], ["O", 0.7173, 0.4248, 0.6027], ["O", 0.4791, 0.6353, 0.6384], ["O", 0.6667, 0.137, 0.5969], ["O", 0.6329, 0.9067, 0.3236], ["O", 0.925, 0.6322, 0.5358], ["Ti", 0.9962, 0.8917, 0.6476], ["O", 0.9037, 0.9404, 0.2767], ["O", 0.6428, 0.8782, 0.616], ["Ti", 0.7109, 0.8534, 0.2713], ["O", 0.1908, 0.2134, 0.5665], ["O", 0.2963, 0.261, 0.7299], ["O", 0.0963, 0.8218, 0.2876], ["Ti", 0.7403, 0.328, 0.2536], ["O", 0.372, 0.0161, 0.2081], ["O", 0.7969, 0.2577, 0.4607], ["Ti", 0.2385, 0.3284, 0.5125], ["Ti", 0.4857, 0.4646, 0.4276], ["O", 0.7907, 0.8101, 0.8067], ["O", 0.8789, 0.8118, 0.4635], ["O", 0.2319, 0.9258, 0.853], ["Ti", 0.0607, 0.7142, 0.4829], ["Ta", 0.0361, 0.3695, 0.3289], ["Ti", 0.8412, 0.1423, 0.7383], ["O", 0.7445, 0.5838, 0.3362], ["O", 0.4425, 0.1015, 0.4534], ["O", 0.2944, 0.7518, 0.2536], ["Ta", 0.5684, 0.234, 0.5819], ["O", 0.6409, 0.6634, 0.4271], ["Ti", 0.6293, 0.2562, 0.4452], ["Ti", 0.1093, 0.1948, 0.6269], ["O", 0.6516, 0.1643, 0.216], ["O", 0.6268, 0.1448, 0.387], ["O", 0.3193, 0.5111, 0.5428], ["Ti", 0.9354, 0.238, 0.4348], ["O", 0.9362, 0.1369, 0.7921], ["O", 0.9181, 0.3779, 0.2803], ["O", 0.4152, 0.377, 0.4849], ["O", 0.6048, 0.7373, 0.5226], ["O", 0.4465, 0.2644, 0.628], ["O", 0.3049, 0.0022, 0.7403], ["O", 0.0318, 0.2182, 0.7053], ["O", 0.5616, 0.2705, 0.7177], ["Ti", 0.283, 0.8784, 0.597], ["O", 0.4222, 0.9853, 0.32], ["O", 0.1854, 0.4066, 0.7962], ["Ti", 0.6328, 0.4977, 0.2783], ["O", 0.8426, 0.5514, 0.6953], ["Ta", 0.6054, 0.7881, 0.6844], ["O", 0.2581, 0.7489, 0.6525], ["O", 0.1689, 0.0762, 0.657], ["Ti", 0.1285, 0.2229, 0.7671], ["O", 0.9146, 0.2009, 0.3626], ["O", 0.1243, 0.0619, 0.7937], ["Ta", 0.1569, 0.9073, 0.7936], ["Ta", 0.8237, 0.667, 0.7419], ["Ta", 0.292, 0.9178, 0.2688], ["O", 0.3885, 0.0699, 0.5574], ["O", 0.664, 0.9187, 0.2144], ["O", 0.145, 0.8868, 0.4428], ["O", 0.784, 0.3602, 0.872], ["O", 0.1847, 0.1156, 0.4754], ["O", 0.3862, 0.8, 0.5667], ["O", 0.0855, 0.3032, 0.4802], ["Ti", 0.0391, 0.9389, 0.3145], ["Ta", 0.7862, 0.0551, 0.5911], ["O", 0.9056, 0.0415, 0.4402], ["O", 0.155, 0.3063, 0.3007], ["Ti", 0.7426, 0.3441, 0.7393], ["O", 0.6475, 0.4313, 0.4236], ["O", 0.8349, 0.6386, 0.8883], ["H", 0.5832, 0.8541, 0.1947], ["H", 0.667, 0.084, 0.2151], ["H", 0.4756, 0.0796, 0.2065], ["H", 0.2591, 0.6732, 0.2779], ["H", 0.7687, 0.6004, 0.9164], ["H", 0.8178, 0.7903, 0.8397], ["H", 0.8469, 0.9115, 0.8025], ["H", 0.7569, 0.272, 0.8553]]}, "structure_after_r2scan": {"lattice_angstrom": [[11.0, 0.0, 0.0], [-5.5, 9.526, 0.0], [0.0, 0.0, 26.124]], "sites_fractional": [["Mo", 0.1842, 0.7207, 0.0494], ["S", 0.8523, 0.3896, 0.9905], ["S", 0.8503, 0.3877, 0.1099], ["Mo", 0.3506, 0.054, 0.0492], ["S", 0.0179, 0.7212, 0.9901], ["S", 0.0185, 0.7219, 0.1098], ["Mo", 0.1838, 0.2207, 0.0498], ["S", 0.8511, 0.8877, 0.9896], ["S", 0.8511, 0.8887, 0.1094], ["Mo", 0.3504, 0.5541, 0.0498], ["S", 0.018, 0.2219, 0.9898], ["S", 0.0167, 0.2202, 0.1096], ["Mo", 0.5173, 0.8881, 0.0485], ["S", 0.184, 0.5536, 0.9899], ["S", 0.1842, 0.5547, 0.1097], ["Mo", 0.5162, 0.387, 0.0499], ["S", 0.1837, 0.0543, 0.9897], ["S", 0.1846, 0.054, 0.1094], ["Mo", 0.6843, 0.7222, 0.0497], ["S", 0.3499, 0.3873, 0.99], ["S", 0.3501, 0.3873, 0.1098], ["Mo", 0.851, 0.0547, 0.0491], ["S", 0.5169, 0.7202, 0.9896], ["S", 0.5176, 0.7225, 0.1091], ["Mo", 0.684, 0.2222, 0.0492], ["S", 0.3498, 0.8872, 0.989], ["S", 0.3512, 0.8869, 0.1084], ["Mo", 0.8515, 0.5553, 0.0503], ["S", 0.5169, 0.2214, 0.9895], ["S", 0.5169, 0.2206, 0.1092], ["Mo", 0.0176, 0.8878, 0.0497], ["S", 0.6832, 0.554, 0.9911], ["S", 0.6834, 0.555, 0.1096], ["Mo", 0.0176, 0.3878, 0.0501], ["S", 0.6846, 0.0559, 0.989], ["S", 0.6839, 0.0553, 0.1079], ["Ti", 0.3327, 0.8402, 0.7064], ["Ta", 0.4495, 0.6685, 0.5697], ["O", 0.0766, 0.5717, 0.8531], ["O", 0.1817, 0.8445, 0.5323], ["Ti", 0.284, 0.0152, 0.4907], ["O", 0.7169, 0.1764, 0.7674], ["Ti", 0.0444, 0.9839, 0.429], ["O", 0.9365, 0.994, 0.614], ["O", 0.0139, 0.5158, 0.6161], ["O", 0.7782, 0.9922, 0.5288], ["O", 0.8549, 0.2964, 0.6916], ["O", 0.9749, 0.8356, 0.7168], ["O", 0.4308, 0.3804, 0.275], ["O", 0.731, 0.4786, 0.2273], ["O", 0.4825, 0.8103, 0.7207], ["O", 0.9343, 0.4385, 0.779], ["O", 0.6256, 0.9059, 0.431], ["O", 0.3535, 0.5304, 0.4226], ["O", 0.1959, 0.3756, 0.6356], ["Ta", 0.2899, 0.2542, 0.3175], ["O", 0.1361, 0.5062, 0.7134], ["O", 0.6342, 0.6702, 0.2663], ["Ta", 0.8878, 0.5279, 0.8429], ["O", 0.0842, 0.7911, 0.621], ["O", 0.7399, 0.4882, 0.7865], ["O", 0.3892, 0.3246, 0.3784], ["O", 0.1896, 0.564, 0.3361], ["Ta", 0.7301, 0.8554, 0.4724], ["Ta", 0.1289, 0.5282, 0.7854], ["O", 0.6703, 0.6809, 0.7182], ["Ta", 0.0429, 0.3945, 0.6566], ["O", 0.9725, 0.7086, 0.7978], ["O", 0.8278, 0.7183, 0.6259], ["O", 0.2175, 0.7348, 0.7654], ["O", 0.2362, 0.0792, 0.2861], ["O", 0.3831, 0.9928, 0.6544], ["O", 0.1221, 0.0827, 0.3678], ["O", 0.9358, 0.606, 0.4284], ["Ta", 0.5373, 0.9537, 0.3737], ["O", 0.7489, 0.9796, 0.6847], ["Ta", 0.8817, 0.5828, 0.606], ["O", 0.9337, 0.8291, 0.372], ["O", 0.046, 0.4197, 0.4045], ["Ta", 0.8017, 0.6438, 0.4024], ["O", 0.168, 0.6316, 0.4719], ["Ta", 0.3716, 0.159, 0.6921], ["O", 0.6277, 0.3209, 0.3015], ["O", 0.9461, 0.2204, 0.6097], ["Ta", 0.2385, 0.6012, 0.4088], ["O", 0.3629, 0.794, 0.3973], ["O", 0.6063, 0.2795, 0.517], ["O", 0.7184, 0.4081, 0.6044], ["O", 0.4626, 0.6184, 0.6398], ["O", 0.6633, 0.1201, 0.5986], ["O", 0.6281, 0.9049, 0.3247], ["O", 0.9203, 0.6177, 0.5368], ["Ti", 0.9967, 0.8787, 0.6475], ["O", 0.9, 0.9388, 0.2782], ["O", 0.6286, 0.8455, 0.6088], ["Ti", 0.7071, 0.8521, 0.2721], ["O", 0.1926, 0.2013, 0.5655], ["O", 0.2883, 0.2436, 0.7298], ["O", 0.0931, 0.82, 0.2881], ["Ti", 0.74, 0.3279, 0.2538], ["O", 0.3727, 0.0171, 0.2105], ["O", 0.7947, 0.2509, 0.4628], ["Ti", 0.2384, 0.3176, 0.5117], ["Ti", 0.4858, 0.4595, 0.4283], ["O", 0.7914, 0.7993, 0.806], ["O", 0.8762, 0.8047, 0.4648], ["O", 0.2341, 0.9109, 0.853], ["Ti", 0.0561, 0.7043, 0.4841], ["Ta", 0.0331, 0.3668, 0.331], ["Ti", 0.8361, 0.1295, 0.7314], ["O", 0.7444, 0.5777, 0.3365], ["O", 0.4415, 0.0903, 0.4536], ["O", 0.2925, 0.7504, 0.2555], ["Ta", 0.5663, 0.2189, 0.5832], ["O", 0.6397, 0.6587, 0.4259], ["Ti", 0.6285, 0.2501, 0.4465], ["Ti", 0.1093, 0.1823, 0.6256], ["O", 0.6519, 0.1639, 0.2164], ["O", 0.6284, 0.1439, 0.3874], ["O", 0.3145, 0.4981, 0.5427], ["Ti", 0.9326, 0.2303, 0.4359], ["O", 0.919, 0.0977, 0.7843], ["O", 0.9153, 0.3767, 0.2824], ["O", 0.4173, 0.37, 0.4853], ["O", 0.5921, 0.7212, 0.5198], ["O", 0.4444, 0.2518, 0.6279], ["O", 0.3043, 0.991, 0.7408], ["O", 0.0311, 0.2095, 0.7038], ["O", 0.5609, 0.2607, 0.7172], ["Ti", 0.2807, 0.8676, 0.5961], ["O", 0.414, 0.9789, 0.324], ["O", 0.1675, 0.3799, 0.797], ["Ti", 0.6303, 0.495, 0.2789], ["O", 0.8425, 0.5444, 0.6949], ["Ta", 0.5965, 0.773, 0.6799], ["O", 0.2664, 0.7379, 0.6521], ["O", 0.1692, 0.0634, 0.656], ["Ti", 0.1192, 0.2013, 0.7667], ["O", 0.9125, 0.1957, 0.3642], ["O", 0.122, 0.0463, 0.7956], ["Ta", 0.1572, 0.893, 0.7941], ["Ta", 0.8238, 0.6593, 0.7423], ["Ta", 0.2901, 0.9167, 0.2704], ["O", 0.388, 0.0535, 0.5576], ["O", 0.6631, 0.9175, 0.2147], ["O", 0.1422, 0.8784, 0.4434], ["O", 0.78, 0.3483, 0.8703], ["O", 0.1862, 0.1092, 0.4748], ["O", 0.3772, 0.7865, 0.5633], ["O", 0.0847, 0.2934, 0.4803], ["Ti", 0.0359, 0.9361, 0.3151], ["Ta", 0.782, 0.0364, 0.5972], ["O", 0.9055, 0.0358, 0.4423], ["O", 0.1542, 0.3059, 0.3036], ["Ti", 0.7435, 0.3362, 0.738], ["O", 0.648, 0.4266, 0.4253], ["O", 0.834, 0.632, 0.8865], ["H", 0.5957, 0.8513, 0.1905], ["H", 0.6663, 0.083, 0.2143], ["H", 0.4761, 0.0811, 0.2086], ["H", 0.2565, 0.6725, 0.2801], ["H", 0.7685, 0.5976, 0.915], ["H", 0.8155, 0.781, 0.8397], ["H", 0.8441, 0.9017, 0.8012], ["H", 0.7333, 0.2495, 0.8627]]}, "definitions": "The barrier for holes is the channel's valence edge less the insulator's, and that for electrons is the insulator's conduction edge less the channel's. By our own rule, the glass's valence edge passes over one filled level for every 20 anions, which in oxides usually puts it 0.2 to 0.7 eV under the highest, and with nitrogen can put it further. Its conduction edge passes over up to as many empty levels that are spread over fewer than ten atoms.", "run_times": ["r²SCAN and HSE06 on the channel in our DFT code, 2 runs (3 to 12 atoms): 8 to 30 s each on 16 vCPUs (AMD EPYC, Intel Xeon).", "melt, quench and vibrations of the glass with PET-MAD, 6 runs (104 atoms): 1,567 to 2,513 s each on 4 vCPUs (AMD EPYC).", "r²SCAN relaxation of the glass in our DFT code, 6 runs (104 atoms): 155 to 322 s each on 16 vCPUs (AMD EPYC, Intel Xeon).", "levels of the glass in our DFT code, once with HSE06 and twice with dielectric-dependent PBE0, 6 runs (104 atoms): 269 to 443 s each on 16 vCPUs (AMD EPYC, Intel Xeon).", "melt and quench of the film with PET-MAD, 16 runs (129 atoms): 1,943 to 2,705 s each on 4 vCPUs (AMD EPYC).", "relaxation of the sheet on the film with PET-MAD and D3, 16 runs (165 atoms): 451 to 727 s each on 4 vCPUs (AMD EPYC).", "r²SCAN+rVV10 relaxation of the stack in our DFT code, 16 runs (165 atoms): 68 to 344 s each on 16 vCPUs (AMD EPYC, Intel Xeon)."]}